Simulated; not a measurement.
{"formula": "C4H12CuN8", "space_group": "P-1", "property": "refractive index and optical absorption", "method": {"name": "r²SCAN+rVV10 by independent particles, moved to HSE06's gap, without excitons, local fields, phonons or spin–orbit coupling", "program": "dft", "known_error": "We have no test on magnets, and in our tests on 54 other crystals with direct gaps over 1.2 eV, it missed the refractive index measured below the gap by 3% on average."}, "notes": ["The onsets share the error of HSE06's gap. In our tests on 44 magnetic insulators of 3d metals, HSE06 missed the measured gap, mostly an edge of absorption, by 0.7 eV on average, and was usually too wide.", "The remaining notes are on the crystal's structure and ground state.", "r²SCAN makes azides too stable beside N₂. So an azide can seem stable though the real one would release energy by giving off N₂.", "Without a U, the gap in r²SCAN+rVV10 of a compound with moments on an open d shell can be several times too narrow.", "r²SCAN+rVV10 can choose the wrong magnetic order, or give one to a crystal that really has none."], "caution": "Some of these results are doubtful; see the notes after them.", "structure": {"cell": {"a": 6.665, "b": 7.089, "c": 9.967, "alpha": 109.15, "beta": 93.19, "gamma": 101.29}, "sites": [["Cu", "2i", 0.1898, 0.1986, 0.0607], ["C", "2i", 0.1341, 0.2347, 0.363], ["C", "2i", 0.1409, 0.5615, 0.3101], ["C", "2i", 0.2189, 0.4651, 0.4116], ["C", "2i", 0.4426, 0.118, 0.2845], ["N", "2i", 0.1098, 0.2628, 0.8835], ["N", "2i", 0.1769, 0.9084, 0.9346], ["N", "2i", 0.2241, 0.2619, 0.7955], ["N", "2i", 0.2256, 0.4974, 0.1734], ["N", "2i", 0.229, 0.1209, 0.2403], ["N", "2i", 0.2997, 0.8141, 0.9527], ["N", "2i", 0.3301, 0.2638, 0.7073], ["N", "2i", 0.4175, 0.7184, 0.9656], ["H", "2i", 0.0273, 0.4851, 0.7126], ["H", "2i", 0.032, 0.8027, 0.6712], ["H", "2i", 0.1614, 0.1805, 0.4522], ["H", "2i", 0.1409, 0.9738, 0.2019], ["H", "2i", 0.1752, 0.5351, 0.5174], ["H", "2i", 0.1823, 0.7294, 0.3594], ["H", "2i", 0.1624, 0.5558, 0.105], ["H", "2i", 0.3811, 0.5597, 0.1905], ["H", "2i", 0.3875, 0.5018, 0.4248], ["H", "2i", 0.453, 0.0821, 0.3832], ["H", "2i", 0.4562, 0.7328, 0.6974], ["H", "2i", 0.4953, 0.0028, 0.2012]], "relaxed_in": "r²SCAN+rVV10", "starting_structure": "a measured one from the Crystallography Open Database"}, "values": {"refractive_index_at_long_wavelengths": 1.78, "electronic_permittivity": 3.15, "refractive_index_at_589_nm": 1.83, "refractive_index_at_589_nm_by_polarisation": {"at 57° from b": 1.62, "at 29° from c": 1.88, "at 32° from a": 1.96}, "birefringence_at_long_wavelengths": 0.311, "birefringence_at_589_nm": 0.344, "abbe_number": 18, "onset_of_direct_absorption_at_1_per_μm_eV": 3.03, "onset_above_band_gap_eV": 0.0, "onset_of_direct_absorption_at_10_per_μm_eV": 4.21, "direct_absorption_at_589_nm_per_μm": 0, "efficiency_of_an_ideal_solar_cell_0.5_μm_thick_by_direct_absorption_percent": 3.5}, "ground_state": {"method": "r²SCAN+rVV10", "program": "dft", "energy_above_hull_meV_per_atom": 261, "magnetic_order": "antiferromagnetic"}, "notes_on_the_results": {"notes": ["Every transition is moved up by 1.75 eV, which makes the least direct gap 3.03 eV, as in HSE06. That is also its band gap.", "The transition across r²SCAN+rVV10's least direct gap is weak: its Kane energy 2|p|²/m is 0.02 eV, as a mean over polarisations. No transition at that point up to 3.0 eV higher has a mean Kane energy of 1 eV.", "The polarisations' onsets lie close together: their spread, from where one reaches 1 per μm to where all do, is 0.07 eV.", "Up to 10 eV, the mean ε₂, smoothed by 0.1 eV, has 5 peaks, of which the lowest in energy and the most prominent are 0.44 at 3.2 eV, 2.4 at 4.4 eV, 1.6 at 6.1 eV and 4.4 at 7.6 eV.", "Sunlight (AM1.5G) offers 1.7 mA/cm² above the band gap of 3.03 eV, of which a film 500 nm thick on a mirror, with no reflection at its front, absorbs 1.4. With only the radiative loss of a perfect absorber with that gap, a film's efficiency would be 3.5%. That is as uncertain as the absorption near the edge.", "The shift exceeds the gap that it corrects, so the strength of the absorption near the edge is uncertain. Where that absorption is strong, the index is uncertain too, even at long wavelengths. In a magnet one shift for all transitions is crude, and those within an ion's own shell, which colour many such crystals, are missing. Local fields, which are strong in a molecule or a molecular ion, would lower the index most along its bonds, and can halve the birefringence.", "The remaining notes are on the crystal's structure and ground state.", "The crystal's relaxation moved far from the starting structure.", "Its volume ends 8% smaller than in the measured structure from which it began. The calculation leaves out thermal and zero-point expansion."]}, "run_times": {"this_property": ["HSE06 single point with band energies (100 atoms, 8 k-points, bands at 4 k-points, spin-polarised): 90 s on 32 vCPUs (AMD EPYC).", "r²SCAN+rVV10 single point with independent-particle optics (100 atoms, 60 k-points, 396 bands, k·p interpolation between the k-points, spin-polarised): 3.9 min on 16 vCPUs (AMD EPYC).", "r²SCAN+rVV10 single point with independent-particle optics (100 atoms, 60 k-points, 1 k-point for the optics, 117 empty bands, spin-polarised): 2.8 min on 16 vCPUs (AMD EPYC).", "Together these used 2.6 vCPU-hours."]}}